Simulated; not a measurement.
{"formula": "V5Cu", "space_group": "Cmmm", "property": "magnetic ground state among collinear orders", "method": {"name": "r²SCAN", "program": "dft", "known_error": "On metals of V to Ni other than oxides and halides in our tests, it told rightly whether a magnet has a net moment or is an antiferromagnet in 82 of 96, made strong magnets' net moments 14% too large on average, and gave moments to 13 of 22 that have no magnetic order. Its competing phases and elements may have used any of our builds. Put on one zero, their energies agreed within 0.13 meV per atom in nine of ten, but about one magnetic run in fifty ended in another state."}, "notes": ["The moments are spins alone, and a site's is that within a sphere whose radius is about 0.4 of its atom's shortest bond.", "A label such as V1 counts that element's sites, in the structure's order.", "Plain r²SCAN's moments in the antiferromagnetic metals that we tested were about right where the measured ones are large, but 1 to 2 μB too high where those are about 2 μB or less. Plain r²SCAN also gives moments, small or large, to many metals that have no magnetic order."], "caution": "Some of these results are doubtful; see the notes after them.", "values": {"magnetic_order": "antiferromagnetic", "kind_of_order_is_decided_in_this_method": true, "net_moment_μB_per_formula_unit": 0.0, "site_moments_μB": {"V1": [1.24, -1.24], "V2": [0.98, -0.98]}, "list_of_orders": [{"order": "the ground state's order (spins opposed in all of the V2–V2 pairs at 2.86 Å)", "energy_meV_per_magnetic_atom": -23}, {"order": "spins opposed in all of the V1–V3 pairs at 2.52 Å, all of the V2–V3 pairs at 2.61 Å and all of the V2–V2 pairs at 2.86 Å (0.2 to 0.9 μB on V)", "energy_meV_per_magnetic_atom": -10.0}, {"order": "parallel spins on V1 (0.2 to 0.7 μB on V)", "energy_meV_per_magnetic_atom": 0}]}, "structure": {"cell": {"a": 4.232, "b": 12.284, "c": 3.048}, "sites": [["V", "2a", 0, 0, 0], ["V", "4i", 0, 0.3283, 0], ["V", "4j", 0, 0.1635, 0.5], ["Cu", "2c", 0.5, 0, 0.5]], "relaxed_in": "r²SCAN", "starting_structure": "a calculated one from the Alexandria database"}, "ground_state": {"method": "r²SCAN", "program": "dft", "energy_above_hull_meV_per_atom": 42}, "notes_on_the_results": {"notes": ["By their coarse meshes of k-points, the list's energies can be several meV off.", "Spins are opposed in all of the V2–V2 pairs at 2.86 Å and in all of the V1–V2 pairs at 2.99 Å.", "This is the lowest state found from 40 collinear starts. The list's distances and energies, per magnetic atom, are from rougher runs with fewer k-points, on one structure close to the final one. With the two compared states relaxed and with the full k-points, this state lies 19.5 meV per magnetic atom below the state without moments. Some spins of a parallel start turned over by themselves, so there is no relaxed parallel state to compare with. The atoms that count as magnetic here are 3/5 of the V."]}}